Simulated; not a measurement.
{"film": "Co", "face": "Co(0001)", "precursor": "CoH(PF3)4", "co_reactants": ["O2"], "about": "A calculated cycle of thermal atomic layer deposition (ALD), in growth on one face of the film itself, so it says nothing of nucleation on another material. Its values are calculated, and use a measurement only where they say so. The precursor and the process may never have been tried, and volatility wasn't calculated. * marks an adsorbed species, (g) a gas and (s) a solid. Formulas show which atoms are joined, and no multiple bonds.", "caveat": "In rev-vdW-DF2's tests of this slab with Cl, CO and an adatom, a finer k-mesh than the energies' moved an energy of adsorption by up to 0.02 eV (1.2%), a wider cell (where the site was the same) by 0.01 eV (0.7%), and more held layers by 0.02 eV (0.9%), where the percentages are of those energies' mean size. r²SCAN+rVV10 makes the clean slab a stronger magnet than rev-vdW-DF2 does (1.80 μB an atom against 1.67), and can stand apart on it: counted from CH₄ and H₂, it puts a C atom 0.67 eV higher, against at most 0.13 on the pure metals without spin.", "series": ["Thermal ALD on Co(0001) with O2, in which the metal's precursor changes", "Thermal ALD on Co(0001) from CoH(PF3)4, in which the co-reactant changes", "Thermal ALD from CoH(PF3)4 and O2, in which the film or its face changes"], "conditions": "CoH(PF3)4 at 10 Pa for 2 s, then O2 at 100 Pa for 10 s, each followed by 5 s in vacuum.", "method": {"slab": "The slab was cut from the crystal at rev-vdW-DF2's lattice (a = 2.478, c = 4.003 Å), and is 6.0 Å thick, with its lowest 50% of atoms held. It's a magnet in rev-vdW-DF2, with up to 1.7 μB on an atom, and the learned potentials that proposed its structures take no spin.", "dft": "Plane-wave PAW DFT in our DFT code. Each adsorbed fragment and each step was calculated alone on a slab about 11 to 14 Å wide. Learned potentials proposed poses and paths, and rev-vdW-DF2 gave the structures and the adsorbates' harmonic vibrations. r²SCAN+rVV10, optB88-vdW and RPBE are single points on those. optB88-vdW is close kin to rev-vdW-DF2, so their agreement shows little. RPBE has no dispersion, and can leave a molecule unbound on those structures, which acts as a false barrier to its landing, so its kinetics means little for bulky precursors.", "network": "The steps were listed by rule: the loss of each ligand, the scissions of small fragments, chosen transfers of H and of ligands, and the ways to volatile products. A step outside that list may be faster. A metal complex or silane that any of our cycles doses is taken only in the pose in which it lands, even where a step makes it on the face. Some have a form that is lower by 0.2 to about 2 eV, so such a step can be far too slow.", "rates": "Harmonic transition-state theory, on the adsorbates' own modes less a saddle's lowest, with those under 50 cm⁻¹ raised to that, and ideal gases with their full entropy. There's no tunnelling, and equivalent paths count once. Diffusion and a molecule's landing in its adsorbed state are assumed to have no barrier. An atom joins or leaves a solid, with no barrier, as a bare adatom. On a flat face a lone one usually lies well above the solid, so the last ligand may leave more easily at a real step or island. A metal atom can also do so with one of the face's O, as at a kink, and in a further run with one halogen. Either can give etching, which may or may not be real. Where DFT's layers of a compound film's own elements, or of Al or Zn, gather into islands, atoms also pass straight between those and the solids, which can speed etching as well as growth, though a step's values are a lone adatom's. Other atoms first have to leave theirs.", "simulation": "Our own mean-field rate equations, with 15 sites a nm² and nothing fitted to measurements, ran from the clean face for up to 100 cycles. Residues can go on building up for thousands, so even a growth that isn't marked as still changing may later fall, or stop. By-products never return, one with a metal, Si or B but no C or H leaves no faster than its vapour pressure in that functional allows (where it isn't also a reactant, and the calculated solids and 100 Pa of O2 can make it up; RPBE's is often many powers of ten above the others', and can give false etching), and the face keeps its structure. In a cycle, residues stay on top and block the face, and a solid that their chemical potentials favour is only noted. The precursor was also run by itself, on the steps that all its cycles on this face share, and once more with its metal's carbides, nitrides, oxides and phosphides free to grow and one atomic layer of the film within reach. Any carbon of its own can also become graphite, with no barrier, in a third such run, and in no other. In those three its own O, and its N except on a nitride, are crowded as its other fragments are. No other solid has a surface of its own, so the model can miss the growth of an oxide that ends a real window. The cycles ended sooner only where they repeated exactly, or were very slow to integrate. Any others are marked as still changing if their deposit varied by over 5% plus 0.005 atoms a nm² in the last 30, unless they swing. A swing's mean can depend on the time steps. Bare foreign adatoms that are under 1e-20 a site name no solid, unless the face also holds islands of them, or bare carbon chains.", "crowding": "A fragment's binding weakens as in DFT's layers of it, or of one with the same two or more atoms other than H, and steeply beyond the densest, which a small cell can make too sharp for a large ligand. Any other, and NH3, is raised by the layer's spreading pressure times its van der Waals footprint, and if it's volatile by at most its binding. Any attraction in DFT's layers is left out, unless single atoms gather into islands. A gas with a calculated vapour pressure counts as volatile above 1e-4 Pa, a sharp switch that can itself start or stop the growth. Only this cycle's own layers lend their curves, so another cycle on this face may crowd the same fragment differently. A molecule that may lie on top of the layer takes almost no room, so one that evaporates slowly can pile up past a layer. A metal complex's saddle is raised as its reactants are, and any other by the mean of its two sides. There are no hydrogen bonds between unlike species, so NH3 and H2O are hindered too much. In 5678 of our rev-vdW-DF2 calculations of a fragment or a saddle in a layer of another, made after this rule was chosen, the mean rise was 0.52 eV, and 0.80 eV by this rule, whose mean error was 0.50 eV (77% of the rises' mean size). 40% of those layers were of O, CO, Cl or F, and 75% on pure metals. A full layer can jam, since a step's products need their whole size in it, which can give a false lack of growth. Growth can be very sensitive to those sizes: making one residue 7% smaller cut one cycle's a hundredfold, and giving fragments that differ only in H their own sizes, in place of one, moved some onsets by over 200 K, in several functionals alike. The model also assumes that H crowds only H, that bare metal atoms crowd only each other, that a co-reactant's own O, N, halogen, Si, B, Al or Zn species crowd only each other (but for O beside a halide or oxide precursor), and that all the rest crowd each other. In DFT's layers those groups do crowd each other. The assumption stands in for a real layer's defects and for reactions on top of it, so the groups' amounts can add up to more than a real face holds. One further run has a single group."}, "checks_against_measurements": ["This model missed our pass mark against published processes (70% of each outcome right, and temperatures within 50 K, better than guessing their median and 75% in order). So did an earlier version, whose cases guided its changes. It ran at its own doses, on flat faces, and is fitted to no case, but wasn't built blind to any. Growth counted, self-limited or not, at any temperature that the paper tried, unless one foreign solid stayed favoured. The figures are rev-vdW-DF2's. Its new cases are too few for a pass. Of 6 processes that grew the metal, it grew it in 3, but all of those are just old cases with one more dose. In 6 that grew an oxide or a nitride, it grew no metal, but nothing else either. For 7 precursors, its temperatures of decomposition were a mean 219 K from the published ones (42% of the absolute temperature; +162 K with its sign), or 120 K (23%; +40 K) if their carbon can become graphite, against 85 K for guessing their median. Many of the published ones are only upper bounds, and one is disputed. On the old cases, which are no test of the changes, it grew the metal in 19 of the 24 that did (RPBE in 4, and rev-vdW-DF2 in 2 if every adsorbate crowds every other), and wrongly in 3 of the 11 that didn't. It was off by 78 K (16%; +58 K) in 18 lowest reported temperatures of growth, against 47 K for guessing, and by 267 K (50%; +255 K) in 8 of decomposition, or 126 K (24%; +37 K) with graphite, against 86 K. Temperatures outside 50 to 650 °C count as those ends, and without graphite 9 of the 15 precursors didn't decompose below 650 °C. Most of the processes that grew the metal burn the ligands of Ru, Rh or Ir, and none confirms the model's growth from a chloride, or of a silicide or an aluminide.", "The model also missed our pass mark on published processes for Co, Cu, Ni, Pt, W and four nitrides, with no silicide or aluminide among them. They were listed beforehand, but the model was then changed after runs on closely related cycles, and a few weren't calculated. In rev-vdW-DF2 it grew the metal in 13 of 15 that did (7 if every adsorbate crowds every other, and 4 in RPBE), though two of those were only a Cu precursor's own decomposition. The count stayed at 13 until more of nitrogen's steps were added, which made it 14, but that came after these results had been seen, so the gain is no test. It grew the metal in just 2 of 12 more that had been set aside as poorer tests. It grew a conducting nitride in 2 of 10 that did, and only from 450 °C. Of 28 that gave an oxide, another nitride or nothing, it wrongly grew the conductor in 11 (4 with that crowding), and nothing in 14. With O₂ or O₃ as the only co-reactant, all 12 processes of Co, Cu, Ni and W really gave oxides, but it gave the metal in 7. It was off by a mean 122 K (23% of the absolute temperature; +89 K with its sign) in 11 lowest reported temperatures of growth, most of all on the nitrides, against 79 K for guessing their median. In 11 temperatures of decomposition, many only bounds and none on Cu or Ni, it was off by 264 K (51%; +264 K), or 135 K (26%; +84 K) with graphite, against 66 K. Those figures count as 650 °C the 2 that didn't grow below that, and the 7 that didn't decompose (1 with graphite).", "Against the tabulated enthalpies of 26 whole reactions of 12 precursors (halides, carbonyls and RuO₄), for each molecule of precursor, the mean absolute error was 1.57 eV (47% of the mean size) in rev-vdW-DF2, 1.59 (47%) in r²SCAN+rVV10, 1.94 (57%) in optB88-vdW and 1.76 (52%) in RPBE. Every one was too far uphill in every method, so the methods' spread doesn't show this error. VASP repeated three of them in all but RPBE, and was a further 0.05 to 0.36 eV uphill (2% to 13% of the error). In rev-vdW-DF2, 93 differences between them of over 0.3 eV (5.1 on average) were 15% off, and 95% had the right sign. So rev-vdW-DF2 missed our pass mark (0.5 eV and 15%). For 3 that burn two precursors' ligands, the mean absolute error was 5.53 eV (8.9% of the mean size) in rev-vdW-DF2, 4.46 (7.1%) in r²SCAN+rVV10, 5.67 (9.1%) in optB88-vdW and 4.88 (7.8%) in RPBE. So rev-vdW-DF2 missed our pass mark (the same).", "Against 15 barriers of small molecules on Ru, Rh, Ir and NiAl, derived from measurements (three are those of functionals that match molecular beams, one of them RPBE), the mean absolute error was 0.41 eV (46% of the mean size) in rev-vdW-DF2, 0.50 (55%) in r²SCAN+rVV10, 0.35 (39%) in optB88-vdW and 0.16 (18%) in RPBE. On average rev-vdW-DF2 put the 7 from the gas 0.56 eV (77%) too low, the 5 splittings on the surface 0.29 eV (31%) too low and the 3 recombinations 0.28 eV (22%) too high. In rev-vdW-DF2, 29 differences between them of over 0.2 eV (0.87 on average) were 58% off, and 86% had the right sign. So rev-vdW-DF2 missed our pass mark (0.2 eV and 25%, with differences under 50% off and 85% right in sign). RPBE met it. Trends between faces are barely tested. No measured case had a halogen, a precursor or a large ligand, or was on Mo or a silicide.", "Against 9 binding energies of H, O and small molecules on Ru, Rh and Ir, derived from measurements, the mean absolute error was 0.33 eV (29% of the mean size) in rev-vdW-DF2, 0.49 (43%) in r²SCAN+rVV10, 0.33 (29%) in optB88-vdW and 0.29 (25%) in RPBE. In rev-vdW-DF2, all of them were too strong. RPBE's error is mostly that of NH₃ and two alkanes, which it binds too weakly or not at all. In rev-vdW-DF2, 7 differences between them of over 0.2 eV (0.61 on average) were 25% off, and 100% had the right sign. So rev-vdW-DF2 missed our pass mark (0.2 eV and 25%, with differences under 50% off and 85% right in sign). Trends between faces are barely tested. No measured case had a halogen, a precursor or a large ligand, or was on Mo or a compound."], "this_network": {"fragments": 31, "steps": {"with a saddle": 31, "with no saddle on their lowest proposed path": 3, "with an estimated top": 2, "dropped, since a fragment of theirs falls apart by itself": 2}, "layers": 6}, "how_steps_are_given": "Each functional's list is the reaction energy and the barrier (electronic, in eV), and log10 of the rate constant per second at 200, 300 and 400 °C. All are for the bare face, and count from reactants that lie apart, so crowding changes them. A rate is the constant times each reactant's coverage, and a landing's is for one site at its dose's pressure. The bonds and the prefactor are rev-vdW-DF2's, and the prefactor goes with the electronic barrier at 300 °C. The lists of fastest steps rank only scissions, chosen transfers and desorption, and not additions or most other reverse steps, which may be faster.", "cycle": {"simulation": "rev-vdW-DF2's at 125 °C", "outcome": "unlimited growth, with solid Co3O4 favoured", "its last cycle's balance for each Co atom, to two figures, without traces but with side reactions, which an endless supply of gas can make huge": "CoH(PF3)4(g) + 2 O2(g) → Co(s) + 4 POF3(g) + 0.42 H2(g) + 0.056 H2O(g) + 0.055 HF(g)", "route": "One closed route along that cycle's net flows, for one unit of Co. Others run beside it, so its net reaction needn't be the balance.", "net": {"reaction": "CoH(PF3)4(g) + 2 O2(g) → Co(s) + 4 POF3(g) + 1/2 H2(g)", "electronic energy, and free energy at 200, 300 and 400 °C with each gas at 1 bar, in eV": {"rev-vdW-DF2": [-8.99, -9.85, -10.03, -10.19], "r²SCAN+rVV10": [-9.66, -10.53, -10.7, -10.87], "optB88-vdW": [-9.01, -9.88, -10.05, -10.21], "RPBE": [-8.86, -9.73, -9.9, -10.06]}, "agreement": "The functionals agree on the sign at 300 °C, where they differ by up to 0.80 eV, or 8% of its mean size.", "by_other_methods": {"about": "Enthalpy at 298 K, partly from measurement. The gases and the solid's free atoms are in each method, in Gaussians, with rev-vdW-DF2's vibrations. The atoms condense by their elements' measured enthalpies of sublimation (CRC Handbook, 2000), and a compound forms from its elements in rev-vdW-DF2. It has no spin–orbit coupling, whose lowering of a heavy atom would put deposition further downhill. No rate or simulation uses it. Against the tabulated enthalpies of 12 reductions of gaseous halides and oxides by H₂, the mean absolute error was 0.46 eV (20% of the mean size) in ωB97M-V, 0.55 (23%) in ωB97M(2) and 0.35 (15%) in CCSD(T). So ωB97M-V missed our pass mark (0.5 eV and 15%). On the 26 reactions by which the slabs' methods were checked, the mean absolute error was 0.72 eV (21% of the mean size) in ωB97M-V, 0.85 (25%) in ωB97M(2) and 0.32 (9.4%) in CCSD(T). On the 3 that burn ligands, the mean absolute error was 1.68 eV (2.7% of the mean size) in ωB97M-V, 1.68 (2.7%) in ωB97M(2) and 0.32 (2.1%) in CCSD(T) (on the 1 that gave a value). No scored case had Rh or Ir. The double hybrid ωB97M(2) can break down on Ni and Co complexes: it gives 4.0 eV for Ni(CO)4 → Ni + 4 CO, over twice CCSD(T)'s 1.9. No scored case had Co.", "enthalpy_at_25_°C_eV": {"ωB97M-V": -10.75, "ωB97M(2)": -7.76}}}, "doses": [{"dose": "CoH(PF3)4", "sum": "CoH(PF3)4(g) + 4 O* → Co(s) + 4 POF3(g) + 1/2 H2(g)", "steps": [{"step": "CoH(PF3)4(g) → CoH(PF3)4*", "rev-vdW-DF2": [-0.56, 0.0, 3.6, 3.5, 3.0], "r²SCAN+rVV10": [-0.76, 0.0, 3.6, 3.6, 3.5], "optB88-vdW": [-0.78, 0.0, 3.6, 3.6, 3.5], "RPBE": [0.36, 0.36, -5.4, -4.5, -3.8]}, {"step": "CoH(PF3)4* → Co(PF3)4* + H*, with no saddle by assumption", "note": "Many starts of CoH(PF3)4* fell apart as they relaxed on the learned potential PET-MAD, so the simulation lets it split and rejoin with no saddle, beside any path that has one. DFT didn't test that.", "reaction_energy_eV": {"rev-vdW-DF2": -0.72, "r²SCAN+rVV10": -1.08, "optB88-vdW": -0.59, "RPBE": 0.84}}, {"step": "Co(PF3)4* → Co(PF3)3* + PF3*", "rev-vdW-DF2": [-1.74, 0.55, 7.6, 8.5, 9.2], "r²SCAN+rVV10": [-1.83, 0.74, 5.5, 6.9, 7.8], "optB88-vdW": [-1.69, 0.6, 7.0, 8.1, 8.9], "RPBE": [-1.85, 0.78, 5.1, 6.5, 7.5], "bonds_at_the_saddle": "Co–P 2.83 Å", "log10_prefactor": 13.3}, {"step": "Co(PF3)3* → Co(PF3)2* + PF3*", "rev-vdW-DF2": [-0.19, 0.36, 8.6, 9.3, 9.7], "r²SCAN+rVV10": [-0.03, 0.42, 7.9, 8.7, 9.3], "optB88-vdW": [-0.18, 0.38, 8.4, 9.1, 9.6], "RPBE": [-0.28, 0.47, 7.5, 8.3, 8.9], "bonds_at_the_saddle": "Co–F 2.64 Å", "log10_prefactor": 12.5}, {"step": "Co(PF3)2* → Co(PF3)* + PF3*", "note": "In DFT further bonds parted beyond its top.", "rev-vdW-DF2": [-0.12, 0.19, 10.9, 11.2, 11.4], "r²SCAN+rVV10": [-0.13, 0.14, 11.4, 11.6, 11.8], "optB88-vdW": [-0.1, 0.22, 10.6, 10.9, 11.2], "RPBE": [-0.32, 0.16, 11.1, 11.4, 11.6], "bonds_at_the_saddle": "Co–P 2.86 Å", "log10_prefactor": 12.8}, {"step": "Co(PF3)* → Co* + PF3*", "note": "Its lowest proposed path had no saddle. Any further barrier is the height of a pose on that path over the lowest one.", "rev-vdW-DF2": [-0.09, 0.0, 12.6, 12.5, 12.5], "r²SCAN+rVV10": [-0.09, 0.0, 12.4, 12.4, 12.3], "optB88-vdW": [-0.09, 0.0, 12.7, 12.6, 12.5], "RPBE": [-0.2, 0.0, 13.0, 12.9, 12.8], "log10_prefactor": 12.5}, {"step": "PF3* + O* → POF3*", "times": "4", "note": "Its lowest proposed path had no saddle. Any further barrier is the height of a pose on that path over the lowest one.", "rev-vdW-DF2": [1.16, 1.16, 1.2, 3.5, 5.2], "r²SCAN+rVV10": [0.98, 0.98, 3.1, 5.0, 6.5], "optB88-vdW": [1.11, 1.11, 1.7, 4.0, 5.5], "RPBE": [0.74, 0.96, 2.6, 4.4, 5.6], "log10_prefactor": 13.7}, {"step": "POF3* → POF3(g)", "times": "4", "rev-vdW-DF2": [0.33, 0.33, 12.6, 13.0, 13.1], "r²SCAN+rVV10": [0.49, 0.49, 10.9, 11.6, 12.1], "optB88-vdW": [0.4, 0.4, 11.8, 12.4, 12.7], "RPBE": [-0.21, 0.0, 13.0, 13.1, 13.1], "log10_prefactor": 15.9}, {"step": "2 H* → H2*, with no saddle by assumption", "times": "1/2", "note": "Many starts of H2* fell apart as they relaxed on the learned potential PET-MAD, so the simulation lets it split and rejoin with no saddle, beside any path that has one. DFT didn't test that.", "reaction_energy_eV": {"rev-vdW-DF2": 0.81, "r²SCAN+rVV10": 0.94, "optB88-vdW": 0.78, "RPBE": 0.78}}, {"step": "H2* → H2(g)", "times": "1/2", "rev-vdW-DF2": [0.29, 0.29, 11.6, 12.0, 12.3], "r²SCAN+rVV10": [0.34, 0.34, 11.0, 11.6, 11.9], "optB88-vdW": [0.22, 0.22, 12.4, 12.7, 12.9], "RPBE": [0.02, 0.02, 13.0, 13.1, 13.1], "log10_prefactor": 14.6}, {"step": "Co* → Co(s)", "reaction_energy_eV": {"rev-vdW-DF2": -1.03, "r²SCAN+rVV10": -0.95, "optB88-vdW": -0.98, "RPBE": -0.94}}]}, {"dose": "O2", "sum": "2 O2(g) → 4 O*", "steps": [{"step": "O2(g) → O2*", "times": "2", "rev-vdW-DF2": [-0.83, 0.0, 5.2, 5.1, 5.1], "r²SCAN+rVV10": [-0.85, 0.0, 5.2, 5.1, 5.1], "optB88-vdW": [-0.87, 0.0, 5.2, 5.1, 5.1], "RPBE": [-0.15, 0.0, 3.5, 3.3, 3.3]}, {"step": "O2* → 2 O*, with no saddle by assumption", "times": "2", "note": "Many starts of O2* fell apart as they relaxed on the learned potential PET-MAD, so the simulation lets it split and rejoin with no saddle, beside any path that has one. DFT didn't test that.", "reaction_energy_eV": {"rev-vdW-DF2": -4.69, "r²SCAN+rVV10": -4.82, "optB88-vdW": -4.71, "RPBE": -4.36}}]}]}, "competing_reactions": {"fastest_steps_of_each_reactant_and_ligand": {"CoH(PF3)4*": [{"step": "CoH(PF3)4* → Co(PF3)4* + H*, with no saddle by assumption", "values": "as above"}, {"step": "CoH(PF3)4* → CoH(PF3)4(g)", "rev-vdW-DF2": [0.56, 0.56, 12.2, 13.1, 13.1], "r²SCAN+rVV10": [0.76, 0.76, 10.1, 11.3, 12.1], "optB88-vdW": [0.78, 0.78, 9.9, 11.1, 12.0], "RPBE": [-0.36, 0.0, 13.0, 13.1, 13.1], "log10_prefactor": 18.0}, {"step": "CoH(PF3)4* → Co(PF3)4* + H*", "rev-vdW-DF2": [-0.72, 0.32, 10.6, 11.0, 11.3], "r²SCAN+rVV10": [-1.08, 0.26, 11.2, 11.5, 11.8], "optB88-vdW": [-0.59, 0.31, 10.7, 11.1, 11.4], "RPBE": [0.84, 0.99, 3.1, 4.6, 5.7], "bonds_at_the_saddle": "Co–H 1.84 Å", "log10_prefactor": 13.8}], "O2*": [{"step": "O2* → 2 O*", "note": "Its lowest proposed path had no saddle. Any further barrier is the height of a pose on that path over the lowest one.", "rev-vdW-DF2": [-4.69, 0.0, 13.0, 13.1, 13.1], "r²SCAN+rVV10": [-4.82, 0.0, 13.0, 13.1, 13.1], "optB88-vdW": [-4.71, 0.0, 13.0, 13.1, 13.1], "RPBE": [-4.36, 0.0, 13.0, 13.1, 13.1], "log10_prefactor": 13.1}, {"step": "O2* → O2(g)", "rev-vdW-DF2": [0.83, 0.83, 7.4, 8.8, 9.8], "r²SCAN+rVV10": [0.85, 0.85, 7.2, 8.7, 9.7], "optB88-vdW": [0.87, 0.87, 7.0, 8.5, 9.5], "RPBE": [0.15, 0.15, 13.0, 13.1, 13.1], "log10_prefactor": 16.1}], "PF3*": [{"step": "PF3* → PF2* + F*", "rev-vdW-DF2": [0.04, 1.02, 2.2, 4.1, 5.4], "r²SCAN+rVV10": [-0.1, 1.09, 1.4, 3.4, 4.8], "optB88-vdW": [0.06, 1.04, 2.0, 3.9, 5.2], "RPBE": [0.24, 1.2, 0.3, 2.5, 4.0], "bonds_at_the_saddle": "P–F 2.15 Å", "log10_prefactor": 13.0}, {"step": "PF3* → PF3(g)", "rev-vdW-DF2": [1.5, 1.5, 1.5, 4.0, 5.8], "r²SCAN+rVV10": [1.77, 1.77, -1.5, 1.6, 3.8], "optB88-vdW": [1.48, 1.48, 1.6, 4.1, 5.9], "RPBE": [0.85, 0.85, 8.3, 9.7, 10.6], "log10_prefactor": 17.2}]}, "the_precursor_alone": {"about": "One dose and purge of the precursor on the clean face at 400 °C, in rev-vdW-DF2's simulation.", "gases_given_off_less_taken_up_per_nm2": {"PF3(g)": 380, "CoH(PF3)4(g)": -96, "H2(g)": 43, "HF(g)": 9.2}, "left_on_each_nm2": {"P*": 3.2, "F*": 0.34}, "one_of_its_routes": "CoH(PF3)4(g) → Co(s) + 4 PF3(g) + 1/2 H2(g)", "steps": [{"step": "CoH(PF3)4(g) → CoH(PF3)4*", "values": "as above"}, {"step": "CoH(PF3)4* → Co(PF3)4* + H*, with no saddle by assumption", "values": "as above"}, {"step": "Co(PF3)4* → Co(PF3)3* + PF3*", "values": "as above"}, {"step": "Co(PF3)3* → Co(PF3)2* + PF3*", "values": "as above"}, {"step": "Co(PF3)2* → Co(PF3)* + PF3*", "values": "as above"}, {"step": "Co(PF3)* → Co* + PF3*", "values": "as above"}, {"step": "PF3* → PF3(g)", "times": "4", "values": "as above"}, {"step": "2 H* → H2*, with no saddle by assumption", "times": "1/2", "values": "as above"}, {"step": "H2* → H2(g)", "times": "1/2", "values": "as above"}, {"step": "Co* → Co(s)", "values": "as above"}]}, "by_thermodynamics": {"about": "Each reactant's most favourable overall reaction by itself or with the film, whatever its rate, among the calculated solids and this network's gases, by rev-vdW-DF2's free energy at 300 °C.", "CoH(PF3)4": {"reaction": "CoH(PF3)4(g) → 1/3 Co2P(s) + 1/3 Co(s) + 11/3 PF3(g) + HF(g)", "electronic energy, and free energy at 200, 300 and 400 °C with each gas at 1 bar, in eV": {"rev-vdW-DF2": [1.97, -1.01, -1.58, -2.14], "r²SCAN+rVV10": [2.84, -0.13, -0.7, -1.27], "optB88-vdW": [2.02, -0.96, -1.53, -2.09], "RPBE": [1.36, -1.61, -2.18, -2.75]}, "agreement": "The functionals agree on the sign at 300 °C, where they differ by up to 1.48 eV, or 99% of its mean size."}, "O2": {"reaction": "3/2 Co(s) + O2(g) → 1/2 Co3O4(s)", "electronic energy, and free energy at 200, 300 and 400 °C with each gas at 1 bar, in eV": {"rev-vdW-DF2": [-4.09, -3.09, -2.89, -2.7], "r²SCAN+rVV10": [-5.02, -4.02, -3.82, -3.63], "optB88-vdW": [-4.46, -3.46, -3.26, -3.07], "RPBE": [-3.03, -2.03, -1.83, -1.63]}, "agreement": "The functionals agree on the sign at 300 °C, where they differ by up to 1.99 eV, or 67% of its mean size."}}, "decomposition_in_the_gas": {"method": "Single points in Gaussian bases in our DFT code, on PBE0-D3(BJ) structures, for the single steps that a search with the learned potential OrbMol-v2 found likeliest. Saddles have transition-state theory's rates, and bonds that break without one a ceiling, from rejoining at every collision. The rates are for 10 Pa of the vapour in 100 Pa of N2, and are forward ones alone, so less is lost where the products rejoin. Surfaces, chains and routes of several steps aren't counted, and can be far faster. Against 5 measured rates of silanes' and aluminium alkyls' eliminations at high pressure, the rates were off by a mean factor of 18.1 in ωB97M-V, 19.8 in PBE0-D3(BJ) and 86.0 in r²SCAN-D4. As free-energy barriers, in ωB97M-V, 8 differences between them of over 0.2 eV (0.68 on average) were 29% off, and 100% had the right sign. So ωB97M-V missed our pass mark (tenfold, with differences under 50% off and 85% right in sign). No transition metal's rate was checked, nor the slowing at low pressure. These rates aren't in the simulation.", "CoH(PF3)4": {"fastest_at_400_°C": "CoH(PF3)4 → CoH(PF3)3 + PF3", "log10 of a ceiling on the calculated channels' forward rate per second at 200, 300 and 400 °C": {"ωB97M-V": [-0.3, 3.3, 5.7], "PBE0-D3(BJ)": [-1.5, 2.3, 5.0], "r²SCAN-D4": [-3.6, 0.6, 3.5], "ωB97M(2)": [-6.0, -1.4, 1.8], "CCSD(T)": [-2.4, 1.6, 4.3]}}, "O2": {"fastest_at_400_°C": "O2 → 2 O", "log10 of a ceiling on the calculated channels' forward rate per second at 200, 300 and 400 °C": {"ωB97M-V": [-48.3, -38.7, -32.0], "PBE0-D3(BJ)": [-49.1, -39.4, -32.5], "r²SCAN-D4": [-51.4, -41.2, -34.1], "ωB97M(2)": [-47.9, -38.4, -31.7], "CCSD(T)": [-45.8, -36.6, -30.2]}}}}, "simulated_growth": {"about": "Simulated every 25 °C. Growth is the metal's atoms a nm² in the last cycle, and counts from 0.15. It's unlimited, as in chemical vapour deposition, if it's over 30 or if a dose of the precursor by itself still deposits over a quarter as much after 200 to 1,900 s of it, on the shared steps, which lack any traps or routes that this cycle's add. That deposit may then still be changing, by tenfold or more. What one reactant deposits otherwise is named at about that share, and etching is a net loss of the metal. Such rates assume an endless supply of gas. Self-limited growth needn't be saturated, since the cycle may clear the residues that stop a reactant by itself. A window is where growth is self-limited, the metal's share of the deposit is within 9 at.% of the film's, the precursor doesn't go on depositing with its residues, and no foreign solid is named. One is named only if it's favoured at the end of every dose (in unlimited growth, of the precursor's), among the elements and the incomplete set of compounds, nearly all binary, that were calculated. The face also has to hold over one atom a nm² of each of its foreign elements, even if only in whole ligands, so a solid may be favoured within a window too. Of several, the one that gains most for each of its atoms is named, though another may be more stable. All four functionals put every checked deposition from a halide, a carbonyl or RuO4 too far uphill, by about half of its enthalpy's mean size, so a lack of growth, or etching, may be false even where they agree.", "doubt": "With O2 or O3 alone, all 12 checked published processes of Co, Cu, Ni and W gave oxides, which can't grow in these cycles, so the growth of metallic Co is probably false. With no Hubbard U, rev-vdW-DF2 forms CoO from its elements with a static energy of -1.58 eV, 32% less in size than r²SCAN+rVV10's -2.33, so it may miss an oxide. CoO leaves as fast as its vapour pressure in the model allows at 650 °C in RPBE. That rate is an upper bound, and the pressure can be several powers of ten off, so any etching, onset or end of growth there is unsure.", "rev-vdW-DF2": {"outcomes": {"50 to 100 °C": "no growth of Co, with solid Co3O4 favoured", "125 to 200 °C": "unlimited growth, with solid Co3O4 favoured", "225 to 650 °C": "no growth of Co, with solid Co3O4 favoured; the precursor by itself deposits more if its residues can form Co2P"}, "°C": [100, 150, 200, 250, 300, 350, 400], "Co in a cycle": [0.098, 0.69, 0.38, 0, 0, 0, 0], "Co from the precursor alone": [1.2, 4.2, 3.6, 1.1, 1.2, 1.3, 1.4], "the same if its residues can form solids": [0.036, 0.59, 2.0, 5.6, 18, 44, 94], "still_changing_in_the_last_cycle": "150 to 225 °C", "earlier_cycles_that_did_grow_where_the_last_doesn't,_if_ten_or_more": {"225 °C": 65, "250 °C": 33, "275 °C": 21, "300 °C": 14, "325 °C": 10}, "at_100_°C_where_the_cycles_give_no_growth": {"left_on_each_nm2": {"O*": 19, "PF2O*": 3.3, "F*": 2.8}, "most_limiting_step": "POF3* → POF3(g), in the dose and purge of CoH(PF3)4. Its barrier on the bare face is 0.33 eV. Made ten times faster both ways, it raises the growth a few cycles later from 0.098 to 0.42, the most of 12 tried that pile up no residue. Over the last 20 of 200 more cycles the mean growth is 0.41 with that haste, and 0.091 without."}}, "r²SCAN+rVV10": {"outcomes": {"50 to 175 °C": "no growth of Co, with solid Co3O4 favoured", "200 to 300 °C": "self-limited growth, with solid Co3O4 favoured", "325 to 400 °C": "unlimited growth, with solid Co3O4 favoured", "425 to 500 °C": "no growth of Co, with solid Co3O4 favoured", "525 to 650 °C": "no growth of Co, with solid Co3O4 favoured; the precursor by itself deposits more if its residues can form Co2P"}, "°C": [100, 150, 200, 250, 300, 350, 400], "Co in a cycle": [0, 0.024, 0.38, 1.1, 1.8, 2.0, 0.22], "Co from the precursor alone": [0.026, 0.028, 0.036, 0.059, 0.29, 1.1, 2.1], "the same if its residues can form solids": [0.021, 0.028, 0.047, 0.07, 0.11, 0.21, 0.94], "still_changing_in_the_last_cycle": "375 to 450 °C", "at_175_°C_where_the_cycles_give_no_growth": {"left_on_each_nm2": {"O*": 19, "F*": 4.3, "PF2O*": 2.2, "PO*": 0.69}, "most_limiting_step": "POF3* → POF3(g), in the dose and purge of CoH(PF3)4. Its barrier on the bare face is 0.49 eV. Made ten times faster both ways, it raises the growth a few cycles later from 0.12 to 0.4, the most of 12 tried that pile up no residue. Over the last 20 of 200 more cycles the mean growth is 0.4 with that haste, and 0.12 without."}}, "optB88-vdW": {"outcomes": {"50 to 75 °C": "no growth of Co, with solid Co3O4 favoured", "100 to 150 °C": "unlimited growth, with solid Co3O4 favoured", "175 to 200 °C": "unlimited growth, with solid Co2P favoured", "225 to 250 °C": "unlimited growth, with solid Co2P favoured; the precursor by itself deposits more if its residues can form Co2P", "275 to 650 °C": "no growth of Co, with solid Co3O4 favoured; the precursor by itself deposits more if its residues can form Co2P"}, "°C": [100, 150, 200, 250, 300, 350, 400], "Co in a cycle": [0.18, 2.5, 52, 7.5, 0, 0, 0], "Co from the precursor alone": [2.9, 24, 68, 4.2, 3.0, 2.8, 1.5], "the same if its residues can form solids": [0.16, 3.8, 20, 72, 210, 530, 930], "still_changing_in_the_last_cycle": "175 to 275 °C", "earlier_cycles_that_did_grow_where_the_last_doesn't,_if_ten_or_more": {"275 °C": 82, "300 °C": 47, "325 °C": 29, "350 °C": 21, "375 °C": 15, "400 °C": 12}, "at_75_°C_where_the_cycles_give_no_growth": {"left_on_each_nm2": {"O*": 19, "PF2O*": 3.1, "F*": 3.1}, "most_limiting_step": "POF3* → POF3(g), in the dose and purge of CoH(PF3)4. Its barrier on the bare face is 0.40 eV. Made ten times faster both ways, it raises the growth a few cycles later from 0.054 to 0.27, the most of 10 tried that pile up no residue. Over the last 20 of 200 more cycles the mean growth is 0.27 with that haste, and 0.054 without."}}, "RPBE": {"outcomes": {"50 to 525 °C": "no growth of Co, with solid Co3O4 favoured", "550 to 650 °C": "no growth of Co"}, "°C": [100, 150, 200, 250, 300, 350, 400], "Co in a cycle": [0, 0, 0, 0, 0, 0, 0], "Co from the precursor alone": [0, 0, 0, 0, 0, 0, 0], "at_400_°C_where_the_cycles_give_no_growth": {"left_on_each_nm2": {"O*": 9.9}}}, "rev-vdW-DF2, if every adsorbate crowds every other": {"50 to 225 °C": "no growth of Co, with solid Co3O4 favoured", "250 to 650 °C": "no growth of Co, with solid Co3O4 favoured; the precursor by itself deposits more if its residues can form Co2P"}}, "one_simulated_cycle": {"about": "Cycle 100 of rev-vdW-DF2's simulation at 125 °C, on each nm². Only the largest amounts are given.", "doses": [{"dose": "CoH(PF3)4", "gases_given_off_less_taken_up": {"POF3(g)": 1.1, "CoH(PF3)4(g)": -0.3, "H2(g)": 0.12, "O2(g)": 0.031, "H2O(g)": 0.015, "HF(g)": 0.012}, "left_after_its_purge": {"O*": 17, "PF2O*": 3.6, "F*": 2.2, "PO*": 0.14}}, {"dose": "O2", "gases_given_off_less_taken_up": {"O2(g)": -0.64, "POF3(g)": 0.12}, "left_after_its_purge": {"O*": 19, "PF2O*": 3.4, "F*": 2.5, "PO*": 0.3}}], "atoms_still_piling_up_in_each_cycle": {"O": 0.0066, "P": 0.0066}}, "simulated_window_up_to_400_°C": {"rev-vdW-DF2": "none", "r²SCAN+rVV10": "none", "optB88-vdW": "none", "RPBE": "none", "agreement": "No functional has one.", "rev-vdW-DF2, if every adsorbate crowds every other": "none", "self-limited growth, without the window's other conditions": {"rev-vdW-DF2": "none", "r²SCAN+rVV10": "200 to 300 °C", "optB88-vdW": "none", "RPBE": "none"}}}